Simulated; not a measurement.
{"formula": "Ba2SbAs2", "space_group": "P4/mbm", "property": "plasma frequency and Fermi velocity", "method": {"name": "r²SCAN+rVV10", "program": "The DFT code and BoltzTraP2 26.3.1", "known_error": "In our tests on 28 metals, its plasma frequencies missed the measured ones by 13% in the median and were mostly too high, most of all in the magnets Fe and FeSn, at 1.7 and 2.6 times the measured."}, "notes": ["BoltzTraP2 interpolated the bands from 1134 irreducible k-points. The sums over the Fermi surface are at 300 K, without spin–orbit coupling. The plasma frequency is Drude's, unscreened. All electrons are taken to have one mean free path λ, which isn't calculated. Correlations that make electrons heavier are left out."], "values": {"plasma_frequency_eV": 2.52, "rms_fermi_velocity_1e5_m_per_s": 3.6, "resistivity_times_mean_free_path_1e-16_ohm_m2": 29.3, "lowest_plasma_frequency_eV": 2.19, "highest_plasma_frequency_eV": 2.67, "resistivity_times_mean_free_path_along_best_axis_1e-16_ohm_m2": 27.4, "resistivity_times_mean_free_path_along_worst_axis_1e-16_ohm_m2": 33.8}, "structure": {"cell": {"a": 8.007, "c": 4.793}, "sites": [["Ba", "4g", 0.1837, 0.6837, 0], ["Sb", "2b", 0, 0, 0.5], ["As", "4h", 0.3897, 0.8897, 0.5]], "relaxed_in": "r²SCAN+rVV10", "starting_structure": "a calculated one from the Alexandria database"}, "ground_state": {"method": "r²SCAN+rVV10", "program": "dft", "energy_above_hull_meV_per_atom": 87, "magnetic_order": "none"}, "notes_on_the_results": {"notes": ["The plasma frequency is 2.67 eV in the ab plane and 2.19 along c, with a root mean square of 2.52. On their own k-mesh, these sums have 0.58 states per eV and atom at the Fermi level.", "The resistivity times λ is 27.4 × 10⁻¹⁶ Ω m² in the ab plane and 33.8 along c, with a harmonic mean of 29.3."]}, "run_times": {"this_property": ["r²SCAN+rVV10 single point with band energies, 9 runs (10 atoms, 144 k-points): from 8 s (bands at 36 k-points) to 27 s (bands at 1,134 k-points) on 16 vCPUs (AMD EPYC), summing to 2.2 min.", "BoltzTraP2, band interpolation and Boltzmann transport, 5 runs (10 atoms, 6 bands): from 3 s (36 irreducible k-points) to 10 s (1,134 irreducible k-points) on 4 vCPUs (AMD EPYC), summing to 25 s.", "Together these used 37 vCPU-minutes."]}}